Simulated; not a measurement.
{"material": "amorphous SiO₂/largely crystalline HfO₂ with an oxide layer of 75% Sr and 25% Al", "family": "dipole layers between amorphous silica and largely crystalline hafnia", "design": {"dopant": "Al", "codopant": "Sr", "share": 75}, "added_cations_1e14_per_cm2": {"Al": 1.81, "Sr": 5.44}, "method": "Learned potentials made this structure. NEP89 quenched the two films, and PET-MAD relaxed them, and then, with every mass set to 25 u, melted the middle of the stack at 5000 K, held it at 3200 K for 4.5 ps, cooled it to 1400 K in 9 ps and then to 100 K, and relaxed it. r²SCAN at 500 eV (PAW, Γ point, dipole correction) then relaxed it for up to 12 steps, towards 0.12 eV/Å. Atoms tagged 0 stayed where the potentials put them, and those tagged 2 moved as one body. The undoped stacks' and crystalline oxides' values were calculated beforehand in the DFT code, with the same PAW files. A threshold shift is the vacuum step of a blank, which is the same stack with a layer of HfO₂, less this stack's.", "check_against_measurements": "This method missed its check: for six elements, differences between mean shifts were 0.32 V off, where 0.25 was allowed and predicting no change gives 0.44. That supports a large change's direction, and not its size. The other quantities are unchecked. Measured with Al alone, in other stacks: +40 mV for each 10¹⁴/cm² (Suarez-Segovia et al., IEEE Electron Device Letters), and +0.12 V for 0.56 nm of its oxide (Zheng et al., IEEE Transactions on Electron Devices, 2022). Measured with Sr alone, in other stacks: the most negative of five caps of unknown dose (Kirsch et al., Applied Physics Letters, 2008), whose shifts were 0.25 to 0.6 V in size (Sivasubramani et al., VLSI Symposium 2007).", "limits": "There is no silicon channel, gate metal or fixed charge, and the layer was put at the interface by hand. The potentials have no explicit long-range electrostatics. PET-MAD's energies favour large dipoles more than r²SCAN's do, so it probably exaggerates differences between layers. The slab's free faces can set its gap. The melt's height is fixed by an assumed volume for each oxide, which the added thickness mostly repeats.", "note": "This is one small glass. Its step scatters from glass to glass by 0.6 to 1.2 V, depending on the layer, so only the mean of many is a prediction. A state's shares are as the DFT code divides it among the atoms, and another division would give other shares.", "zero_of_the_shifts": "The blank only adds HfO₂ to HfO₂, which should shift nothing, yet its vacuum step lies 0.26 ± 0.05 V from that of the stack with no layer, for an unknown cause. So the zero of these shifts is unsure by about that much, and those from the blank were mostly more negative than the measured ones.", "threshold_shift_of_all_cells_V": {"mean": -0.864, "standard_error": 0.083, "cells": 128, "mean_from_the_stack_with_no_layer": -0.599}, "r2SCAN": {"vacuum_step_hafnia_less_silica_eV": -0.018, "slab_gap_eV": 3.529, "highest_filled_state_shares": {"O": 0.93, "Si": 0.0, "Hf": 0.0, "Al": 0.0, "Sr": 0.06}, "lowest_empty_state_shares": {"O": 0.6, "Si": 0.11, "Hf": 0.06, "Al": 0.0, "Sr": 0.22}, "threshold_shift_V": -1.57, "largest_force_left_eV_per_angstrom": 0.046, "dopants": {"Al": {"effective_coordination_number": 3.96, "oxygen_bond_angstrom": 1.751, "share_of_its_oxygens_on_Si": 0.12, "share_of_its_oxygens_on_Hf": 0.75}, "Sr": {"effective_coordination_number": 4.21, "oxygen_bond_angstrom": 2.516, "share_of_its_oxygens_on_Si": 0.52, "share_of_its_oxygens_on_Hf": 0.38}}, "Si_O_Si_bridges": 45, "oxygens_on_one_Si": 6, "O_O_bonds": 0}, "structure_from_the_learned_potentials": {"cell_angstrom": [10.5, 10.5, 29.0], "elements": "O Si O O Si O O O O O O O Si Si O O Si Si O O Si O O O O O O Si Si O Si Si O Si Si Si O Si O O O Si Si O O O O O Si Si O O Si Si O O O O O O Si O O O O Si O O O O Si O O O O Hf O O Hf O O O O O O O Hf O O O O O O Hf O O O O Hf O O O Hf Hf O O Hf Hf O O O O O O O O Hf O Hf O Hf Hf O Hf O Hf O Hf O Hf Hf O Hf O O Hf O Hf Hf O O Hf O Hf Al O O Sr Sr O O O Al Sr O Sr Sr O O O Sr", "tags": "11101010001001110000010010011111101100010101111100010010000101001011001012222211221111222121212211221211112221111112122212222121211121212221121111111111111111111", "positions_angstrom": [[4.486, 4.13, 10.675], [3.066, 6.905, 11.13], [10.348, 1.766, 10.925], [10.174, 3.996, 5.253], [6.55, 1.621, 12.971], [6.128, 1.006, 5.731], [5.493, 1.561, 10.081], [4.032, 7.667, 8.354], [0.287, 7.834, 7.569], [8.171, 8.088, 7.919], [3.232, 0.859, 11.539], [9.475, 1.37, 5.644], [5.433, 10.312, 6.625], [3.21, 4.298, 9.621], [9.533, 8.476, 9.959], [8.932, 10.215, 11.703], [9.619, 8.668, 8.319], [2.504, 10.096, 6.887], [2.319, 4.42, 5.632], [2.261, 8.677, 6.085], [0.765, 8.012, 6.025], [6.779, 6.91, 9.891], [1.303, 0.606, 6.514], [10.314, 9.224, 5.414], [7.343, 8.022, 12.007], [5.412, 8.695, 6.308], [7.575, 3.194, 5.555], [3.24, 6.3, 13.834], [4.666, 0.51, 11.03], [5.747, 0.325, 12.305], [6.291, 6.887, 11.384], [8.808, 1.209, 11.049], [10.125, 4.178, 9.892], [4.936, 7.294, 7.05], [5.156, 4.354, 12.163], [0.583, 3.301, 10.895], [6.409, 2.52, 7.858], [6.594, 1.3, 8.919], [6.242, 6.45, 7.497], [2.026, 3.273, 10.081], [8.523, 5.543, 8.477], [8.933, 8.582, 11.513], [10.264, 0.127, 6.298], [8.053, 1.165, 9.61], [0.625, 3.802, 12.413], [2.294, 6.662, 12.513], [6.44, 5.397, 12.022], [4.682, 7.166, 11.444], [9.132, 2.937, 5.962], [0.816, 5.0, 5.885], [6.099, 10.469, 8.108], [2.521, 8.3, 10.505], [6.217, 2.586, 6.232], [9.75, 4.507, 8.351], [2.733, 5.804, 10.015], [9.269, 3.171, 7.566], [0.504, 5.069, 7.483], [4.152, 6.164, 6.174], [0.719, 6.55, 5.321], [4.689, 9.614, 10.146], [3.755, 4.588, 6.404], [4.155, 5.04, 13.254], [2.544, 9.824, 8.479], [3.454, 4.271, 7.968], [9.937, 7.923, 12.526], [7.463, 6.754, 8.49], [6.878, 1.174, 14.46], [5.62, 2.962, 12.828], [3.888, 0.28, 6.484], [4.923, 3.544, 5.906], [3.514, 8.874, 9.334], [9.679, 10.195, 7.761], [1.455, 4.142, 19.863], [2.828, 2.454, 21.727], [0.103, 2.445, 21.921], [4.233, 7.695, 22.217], [2.861, 0.696, 23.678], [8.112, 0.697, 23.678], [0.098, 4.093, 18.314], [6.747, 7.698, 19.734], [0.096, 5.942, 21.926], [8.107, 4.196, 23.692], [0.157, 4.303, 16.092], [1.677, 5.487, 17.855], [4.041, 2.423, 18.114], [4.246, 5.991, 18.182], [9.48, 4.192, 22.217], [2.857, 4.194, 23.687], [0.422, 0.69, 23.736], [3.867, 7.687, 14.321], [2.82, 5.939, 21.73], [9.224, 2.405, 18.02], [8.07, 5.94, 21.731], [8.0, 5.945, 19.581], [8.079, 2.456, 21.731], [0.103, 9.44, 21.918], [6.546, 2.303, 17.959], [3.986, 7.76, 20.03], [1.57, 2.444, 23.309], [8.109, 7.693, 23.682], [1.497, 7.629, 19.536], [5.668, 7.7, 23.747], [5.415, 7.746, 18.194], [0.064, 0.717, 18.53], [6.834, 5.97, 17.918], [9.246, 4.135, 20.02], [4.233, 4.196, 22.216], [6.821, 2.448, 23.314], [5.349, 9.444, 21.925], [6.741, 4.194, 19.712], [9.242, 0.728, 20.077], [9.235, 7.745, 20.045], [5.7, 4.389, 16.289], [3.984, 4.177, 20.038], [6.712, 0.73, 19.967], [0.418, 7.693, 23.742], [5.3, 4.15, 18.24], [5.672, 0.696, 23.739], [9.484, 7.691, 22.214], [5.666, 4.196, 23.746], [7.848, 9.454, 19.608], [4.238, 0.698, 22.213], [2.857, 7.693, 23.684], [6.816, 5.945, 23.317], [5.354, 2.449, 21.924], [7.866, 2.466, 19.598], [5.346, 5.948, 21.931], [2.657, 9.401, 19.558], [2.827, 9.443, 21.728], [2.748, 5.895, 19.567], [10.468, 7.837, 18.236], [1.256, 2.328, 18.005], [1.569, 9.44, 23.309], [1.486, 0.673, 19.942], [8.079, 9.443, 21.73], [2.619, 2.46, 19.602], [0.415, 4.192, 23.743], [9.49, 0.692, 22.212], [6.819, 9.445, 23.311], [3.997, 0.641, 20.057], [9.262, 9.512, 18.113], [1.565, 5.94, 23.313], [9.544, 5.956, 18.225], [5.312, 0.714, 18.513], [1.164, 5.757, 16.229], [1.689, 0.48, 14.404], [7.916, 5.481, 15.033], [6.016, 9.025, 14.309], [2.28, 9.177, 15.775], [0.546, 7.402, 16.292], [2.231, 5.573, 14.866], [7.907, 2.031, 12.113], [6.637, 5.911, 16.107], [7.745, 3.036, 15.872], [3.976, 9.465, 17.948], [9.799, 5.769, 13.644], [1.784, 2.833, 14.528], [6.492, 9.605, 18.031], [1.256, 9.618, 17.949], [5.918, 7.544, 16.189], [1.318, 10.184, 12.227]]}, "structure_after_r2SCAN": {"cell_angstrom": [10.5, 10.5, 29.0], "elements": "O Si O O Si O O O O O O O Si Si O O Si Si O O Si O O O O O O Si Si O Si Si O Si Si Si O Si O O O Si Si O O O O O Si Si O O Si Si O O O O O O Si O O O O Si O O O O Si O O O O Hf O O Hf O O O O O O O Hf O O O O O O Hf O O O O Hf O O O Hf Hf O O Hf Hf O O O O O O O O Hf O Hf O Hf Hf O Hf O Hf O Hf O Hf Hf O Hf O O Hf O Hf Hf O O Hf O Hf Al O O Sr Sr O O O Al Sr O Sr Sr O O O Sr", "tags": "11101010001001110000010010011111101100010101111100010010000101001011001012222211221111222121212211221211112221111112122212222121211121212221121111111111111111111", "positions_angstrom": [[4.591, 4.053, 10.539], [3.127, 6.877, 11.127], [10.39, 1.714, 10.824], [10.174, 3.996, 5.253], [6.641, 1.562, 12.917], [6.128, 1.006, 5.731], [5.498, 1.537, 10.076], [4.032, 7.667, 8.354], [0.287, 7.834, 7.569], [8.171, 8.088, 7.919], [3.276, 0.822, 11.577], [9.475, 1.37, 5.644], [5.433, 10.312, 6.625], [3.249, 4.251, 9.604], [9.571, 8.452, 9.943], [8.942, 10.193, 11.653], [9.619, 8.668, 8.319], [2.504, 10.096, 6.887], [2.319, 4.42, 5.632], [2.261, 8.677, 6.085], [0.765, 8.012, 6.025], [6.8, 7.005, 9.874], [1.303, 0.606, 6.514], [10.314, 9.224, 5.414], [7.431, 7.958, 12.021], [5.412, 8.695, 6.308], [7.575, 3.194, 5.555], [3.453, 6.199, 13.752], [4.702, 0.474, 11.041], [5.835, 0.267, 12.255], [6.351, 6.856, 11.37], [8.849, 1.182, 10.989], [10.169, 4.156, 9.874], [4.936, 7.294, 7.05], [5.286, 4.264, 12.012], [0.647, 3.232, 10.825], [6.409, 2.52, 7.858], [6.594, 1.3, 8.919], [6.242, 6.45, 7.497], [2.075, 3.194, 9.998], [8.523, 5.543, 8.477], [8.985, 8.56, 11.5], [10.264, 0.127, 6.298], [8.066, 1.156, 9.568], [0.757, 3.703, 12.339], [2.391, 6.666, 12.538], [6.547, 5.325, 11.868], [4.743, 7.134, 11.402], [9.132, 2.937, 5.962], [0.816, 5.0, 5.885], [6.099, 10.469, 8.108], [2.541, 8.252, 10.491], [6.217, 2.586, 6.232], [9.75, 4.507, 8.351], [2.762, 5.733, 10.066], [9.269, 3.171, 7.566], [0.504, 5.069, 7.483], [4.152, 6.164, 6.174], [0.719, 6.55, 5.321], [4.696, 9.595, 10.136], [3.755, 4.588, 6.404], [4.283, 4.969, 13.053], [2.544, 9.824, 8.479], [3.454, 4.271, 7.968], [10.056, 7.972, 12.484], [7.463, 6.754, 8.49], [7.019, 1.091, 14.383], [5.695, 2.878, 12.714], [3.888, 0.28, 6.484], [4.923, 3.544, 5.906], [3.515, 8.867, 9.334], [9.679, 10.195, 7.761], [1.99, 3.904, 19.601], [3.373, 2.218, 21.438], [0.647, 2.209, 21.632], [4.777, 7.459, 21.928], [3.405, 0.461, 23.389], [8.657, 0.461, 23.389], [0.586, 3.842, 18.107], [7.265, 7.463, 19.452], [0.641, 5.706, 21.637], [8.651, 3.96, 23.403], [0.495, 4.074, 15.92], [2.09, 5.33, 17.624], [4.551, 2.175, 17.817], [4.721, 5.742, 17.9], [10.024, 3.956, 21.928], [3.401, 3.958, 23.398], [0.966, 0.454, 23.447], [4.146, 7.545, 14.238], [3.364, 5.704, 21.44], [9.737, 2.166, 17.762], [8.614, 5.704, 21.442], [8.485, 5.711, 19.3], [8.624, 2.22, 21.442], [0.648, 9.204, 21.629], [7.066, 2.081, 17.686], [4.524, 7.54, 19.726], [2.115, 2.209, 23.02], [8.654, 7.457, 23.393], [2.024, 7.406, 19.305], [6.212, 7.464, 23.458], [5.894, 7.499, 17.943], [0.579, 0.491, 18.257], [7.302, 5.73, 17.64], [9.764, 3.89, 19.752], [4.777, 3.96, 21.927], [7.366, 2.212, 23.025], [5.894, 9.208, 21.636], [7.263, 3.961, 19.433], [9.765, 0.492, 19.794], [9.751, 7.529, 19.766], [6.171, 4.144, 16.002], [4.513, 3.932, 19.743], [7.229, 0.486, 19.675], [0.962, 7.457, 23.452], [5.812, 3.903, 17.959], [6.217, 0.46, 23.45], [10.029, 7.455, 21.925], [6.21, 3.96, 23.456], [8.357, 9.222, 19.322], [4.783, 0.462, 21.924], [3.402, 7.457, 23.395], [7.361, 5.709, 23.028], [5.898, 2.213, 21.635], [8.376, 2.224, 19.327], [5.89, 5.712, 21.641], [3.184, 9.176, 19.285], [3.371, 9.207, 21.439], [3.251, 5.66, 19.292], [10.964, 7.611, 18.028], [1.773, 2.112, 17.729], [2.114, 9.204, 23.02], [2.009, 0.451, 19.658], [8.623, 9.207, 21.44], [3.152, 2.223, 19.317], [0.96, 3.956, 23.454], [10.034, 0.456, 21.922], [7.364, 9.209, 23.022], [4.53, 0.405, 19.764], [9.763, 9.287, 17.834], [2.11, 5.704, 23.024], [10.021, 5.725, 17.973], [5.835, 0.483, 18.216], [1.438, 5.565, 16.057], [1.722, 0.358, 14.321], [8.348, 5.279, 14.766], [6.34, 8.984, 14.337], [2.601, 9.053, 15.542], [0.882, 7.22, 16.02], [2.508, 5.353, 14.729], [7.991, 2.018, 12.067], [7.065, 5.677, 15.835], [8.318, 2.884, 15.624], [4.473, 9.248, 17.64], [10.227, 5.758, 13.5], [2.059, 2.686, 14.419], [6.998, 9.358, 17.731], [1.749, 9.362, 17.726], [6.339, 7.286, 15.921], [1.297, 10.14, 12.173]]}, "run_times": ["melt and quench of 2 cells with the learned potential PET-MAD, 64 runs (161 atoms): 2,512 to 5,317 s each on 4 vCPUs (AMD EPYC, Intel Xeon).", "r²SCAN relaxation, 128 runs (161 atoms): 124 to 1,238 s each on 16 vCPUs (AMD EPYC, Intel Xeon).", "HSE06 single point, 4 runs (161 atoms): 548 to 778 s each on 16 vCPUs (AMD EPYC, Intel Xeon)."]}